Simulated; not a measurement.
{"formula": "LiBeGaCl4", "space_group": "P2_1/m", "property": "spin–orbit splittings at the band edges", "method": {"name": "r²SCAN with spin–orbit coupling", "program": "dft", "known_error": "In our tests on 11 semiconductors with no atom heavier than tellurium, r²SCAN's split-off energies were typically 5% under the measured ones (in Carrier and Wei, arXiv:cond-mat/0403409), while its gaps are usually too narrow, and its spin splittings have had only one test against measurement (Sakano et al., arXiv:1205.3005)."}, "notes": ["The bands, and so the gap, were made self-consistent with spin–orbit coupling, with no atom moved.", "The crystal has an inversion, which with time reversal keeps every level twofold, so no band's spins are split.", "Coordinates of k are in the reciprocal axes of the conventional cell.", "The remaining notes are on the crystal's structure and ground state.", "The gap of a halide in r²SCAN+rVV10 is typically 25 to 35% too narrow, by our tests."], "caution": "The crystal's structure or ground state is in some doubt; see the notes after the results.", "structure": {"cell": {"a": 5.954, "b": 6.597, "c": 8.384, "beta": 114.61}, "sites": [["Li", "2e", 0.1654, 0.25, 0.417], ["Be", "2e", 0.6037, 0.25, 0.317], ["Ga", "2e", 0.6375, 0.25, 0.9037], ["Cl", "2e", 0.248, 0.25, 0.1442], ["Cl", "2e", 0.6181, 0.25, 0.5631], ["Cl", "4f", 0.213, 0.5067, 0.7171]], "relaxed_in": "r²SCAN+rVV10", "starting_structure": "a calculated one from the Alexandria database"}, "values": {"r²SCAN_gap_without_the_coupling_eV": 4.24, "r²SCAN_gap_with_the_coupling_eV": 4.24, "valence_top_at": "near k = (0, 0.31, 0.5)", "conduction_bottom_at": "Γ", "valence_spin_splitting_meV": 0, "valence_spin_splitting_coefficient_α_eV_Å": 0, "conduction_spin_splitting_meV": 0, "conduction_spin_splitting_coefficient_α_eV_Å": 0}, "ground_state": {"method": "r²SCAN+rVV10", "program": "dft", "energy_above_hull_meV_per_atom": 94, "magnetic_order": "none"}, "notes_on_the_results": {"notes": ["Without the coupling, neither edge is a threefold level that lies clear of the other bands, so no split-off energy is given.", "The remaining notes are on the crystal's structure and ground state.", "The crystal's relaxation moved far from the starting structure."]}, "run_times": {"this_property": ["r²SCAN single point (14 atoms, 30 k-points): 9 s on 4 vCPUs (Intel Xeon).", "r²SCAN single point (14 atoms, 150 k-points): 6 s on 16 vCPUs (AMD EPYC).", "r²SCAN single point with band energies, 2 runs (14 atoms, 30 k-points): 5 s (bands at 64 k-points) and 18 s (bands at 100 k-points) on 16 vCPUs.", "r²SCAN single point with band energies (14 atoms, 30 k-points, bands at 34 k-points): 18 s on 4 vCPUs (Intel Xeon).", "r²SCAN+SOC single point with band energies (14 atoms, 30 k-points, with a search for the band edges over many further k-points): 18 s on 16 vCPUs (Intel Xeon).", "Together these used 14 vCPU-minutes."]}}